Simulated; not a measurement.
{"formula": "C4H14Cl2NO8Sm", "space_group": "P2_1", "property": "electronic permittivity and Born charges", "method": {"name": "HSE06 perturbation theory, with the ions held, on the structure from r²SCAN+rVV10", "program": "our DFT code", "known_error": "In our tests of HSE06 on 19 crystals without moments, the electronic permittivity was typically 2% from the measured one, and at worst 35% too low, but no tested crystal was molecular or hydrogen-bonded or had 4f in the core."}, "notes": ["The indices and the reflectance, at normal incidence, hold well below the gap and above the vibrations, and the polarisability is by Clausius and Mossotti's relation. A single permittivity is a mean over directions, and the single index and the reflectance follow from the mean electronic permittivity. The principal indices are listed lowest first, and the birefringence is their spread.", "Tensors have x along a and y in the plane of a and b, and a Born tensor is that of the atom at its site's listed position, with a row for each direction of the field. An element's sites are numbered in the structure's order.", "The structure's stability wasn't tested in HSE06.", "The remaining notes are on the crystal's structure and ground state.", "Sm is calculated as trivalent, with its 4f electrons held in the core, so their moment and levels are left out. Its PAW file is pslibrary's, regenerated with an added f projector that was set by agreement with VASP.", "Sm's empty 4f level may really lie below the conduction band, and narrow the gap.", "The gap in r²SCAN+rVV10 is usually too narrow, unless a real 4f level lies inside it."], "structure": {"cell": {"a": 9.019, "b": 7.321, "c": 9.201, "beta": 91.35}, "sites": [["N", "2a", 0.156, 0.0162, 0.2838], ["H", "2a", 0.0613, 0.0211, 0.2182], ["H", "2a", 0.1228, 1.0145, 0.3903], ["H", "2a", 0.1569, 0.7349, 0.2577], ["H", "2a", 0.1667, 0.4221, 0.2597], ["H", "2a", 0.1839, 0.7203, 0.6525], ["H", "2a", 0.1706, 0.0345, 0.6852], ["H", "2a", 0.2212, 0.1289, 0.2672], ["H", "2a", 0.2194, 0.4095, 0.0978], ["H", "2a", 0.2066, 0.8813, 0.0184], ["H", "2a", 0.2443, 0.5835, 0.7702], ["H", "2a", 0.2391, 0.3486, 0.4854], ["H", "2a", 0.2331, 0.1751, 0.7984], ["H", "2a", 0.3402, 0.7175, 0.068], ["H", "2a", 0.3837, 0.2609, 0.5584], ["Sm", "2a", 0.4837, 0.8846, 0.717], ["C", "2a", 0.2376, 0.8458, 0.2499], ["C", "2a", 0.2967, 0.8516, 0.0969], ["C", "2a", 0.3575, 0.8114, 0.3666], ["C", "2a", 0.4191, 0.9905, 0.0764], ["O", "2a", 0.254, 0.4043, 0.2001], ["O", "2a", 0.2617, 0.073, 0.7361], ["O", "2a", 0.2747, 0.6768, 0.7004], ["O", "2a", 0.3426, 0.3178, 0.4703], ["O", "2a", 0.3534, 0.9016, 0.4813], ["O", "2a", 0.4483, 0.0998, 0.1791], ["O", "2a", 0.4517, 0.6895, 0.3388], ["O", "2a", 0.4849, 0.9897, 0.9577], ["Cl", "2a", 0.0088, 0.3976, 0.425], ["Cl", "2a", 0.1253, 0.3962, 0.8969]], "relaxed_in": "r²SCAN+rVV10", "starting_structure": "a measured one from the Crystallography Open Database"}, "values": {"electronic_permittivity": 2.47, "refractive_index": 1.57, "principal_refractive_indices": [1.546, 1.571, 1.599], "birefringence": 0.053, "reflectance_below_the_gap": 0.049, "electronic_polarisability_Å3_per_formula_unit": 23.8, "electronic_permittivity_tensor": [[2.47, 0, -0.02], [0, 2.39, 0], [-0.02, 0, 2.55]], "born_charges_e": [{"site": "N", "mean": -0.7, "tensor": [[-0.81, 0.05, 0.02], [-0.03, -0.59, 0.02], [0.04, -0.01, -0.71]]}, {"site": "H1", "mean": 0.51, "tensor": [[0.83, 0.21, 0.38], [0.16, 0.25, 0.11], [0.34, 0.15, 0.44]]}, {"site": "H2", "mean": 0.52, "tensor": [[0.47, 0.08, -0.31], [0.03, 0.32, -0.14], [-0.27, -0.18, 0.76]]}, {"site": "H3", "mean": 0.08, "tensor": [[0.06, 0.03, 0.03], [-0.04, 0.08, 0.01], [0.02, 0.03, 0.09]]}, {"site": "H4", "mean": 0.6, "tensor": [[0.7, 0.03, -0.55], [0.04, 0.37, -0.03], [-0.5, -0.02, 0.72]]}, {"site": "H5", "mean": 0.54, "tensor": [[0.66, -0.3, 0.22], [-0.27, 0.49, -0.09], [0.16, -0.12, 0.45]]}, {"site": "H6", "mean": 0.58, "tensor": [[0.76, 0.34, 0.36], [0.31, 0.47, 0.2], [0.27, 0.17, 0.51]]}, {"site": "H7", "mean": 0.45, "tensor": [[0.41, 0.11, -0.07], [0.12, 0.65, -0.07], [-0.15, -0.07, 0.3]]}, {"site": "H8", "mean": 0.66, "tensor": [[0.33, 0.05, 0.43], [0.03, 0.33, -0.01], [0.34, 0.03, 1.33]]}, {"site": "H9", "mean": 0.07, "tensor": [[0.08, 0.01, -0.04], [-0.01, 0.12, 0.07], [-0.04, 0.06, 0]]}, {"site": "H10", "mean": 0.59, "tensor": [[0.41, 0.31, -0.27], [0.24, 0.76, -0.4], [-0.18, -0.33, 0.61]]}, {"site": "H11", "mean": 0.59, "tensor": [[1.09, -0.18, 0.16], [-0.13, 0.39, 0.02], [0.11, 0.03, 0.29]]}, {"site": "H12", "mean": 0.6, "tensor": [[0.35, -0.34, -0.24], [-0.26, 0.91, 0.39], [-0.16, 0.3, 0.54]]}, {"site": "H13", "mean": 0.15, "tensor": [[0.15, -0.08, 0.06], [-0.06, 0.2, 0.05], [0.02, 0.04, 0.1]]}, {"site": "H14", "mean": 0.6, "tensor": [[0.71, -0.16, 0.34], [-0.05, 0.47, -0.1], [0.33, -0.16, 0.62]]}, {"site": "Sm", "mean": 4.11, "tensor": [[3.89, 0.08, -0.12], [0.04, 4.11, 0.08], [0.24, -0.35, 4.32]]}, {"site": "C1", "mean": 0.24, "tensor": [[0.23, -0.37, -0.28], [-0.14, 0.45, 0.08], [-0.26, 0.04, 0.05]]}, {"site": "C2", "mean": -0.17, "tensor": [[-0.25, -0.09, -0.01], [-0.13, -0.33, -0.19], [0.03, 0, 0.05]]}, {"site": "C3", "mean": 1.81, "tensor": [[1.48, -0.91, 0.04], [-1.12, 1.81, 0.74], [0.01, 0.88, 2.15]]}, {"site": "C4", "mean": 1.86, "tensor": [[1.23, 0.52, -0.64], [0.51, 1.43, 0.97], [-0.85, 0.62, 2.93]]}, {"site": "O1", "mean": -1.32, "tensor": [[-1.32, -0.02, -0.04], [-0.03, -1.03, 0.08], [0.07, -0.02, -1.61]]}, {"site": "O2", "mean": -1.23, "tensor": [[-1.3, 0.23, -0.01], [0.11, -1.34, -0.38], [-0.07, -0.23, -1.06]]}, {"site": "O3", "mean": -1.17, "tensor": [[-1.22, -0.32, -0.03], [-0.21, -1.27, 0.27], [-0.06, 0.29, -1.03]]}, {"site": "O4", "mean": -1.19, "tensor": [[-1.56, 0.17, -0.05], [0.02, -0.88, 0.11], [-0.03, 0.1, -1.13]]}, {"site": "O5", "mean": -1.49, "tensor": [[-0.94, 0.25, 0.01], [0.14, -1.11, -0.78], [-0.37, -0.57, -2.42]]}, {"site": "O6", "mean": -1.61, "tensor": [[-0.93, -0.32, 0.06], [-0.56, -1.96, -0.9], [-0.18, -1.09, -1.95]]}, {"site": "O7", "mean": -1.63, "tensor": [[-1.63, 0.85, -0.06], [1.08, -2.18, -0.3], [0.16, -0.67, -1.08]]}, {"site": "O8", "mean": -1.63, "tensor": [[-1.11, -0.13, 0.67], [-0.03, -0.93, -0.54], [0.98, -0.15, -2.85]]}, {"site": "Cl1", "mean": -1.22, "tensor": [[-1.57, 0.09, 0.08], [0.07, -0.94, 0], [0.12, -0.06, -1.14]]}, {"site": "Cl2", "mean": -1.18, "tensor": [[-1.18, 0.13, -0.16], [0.07, -1.08, 0.06], [-0.13, 0.06, -1.29]]}]}, "ground_state": {"method": "r²SCAN+rVV10", "program": "our DFT code", "energy_above_hull_meV_per_atom": 59, "magnetic_order_without_4f_moments": "none"}, "notes_on_the_results": {"notes": ["Light that passes straight through the layers has indices of 1.546 and 1.597, which differ by 0.052.", "The remaining notes are on the crystal's structure and ground state.", "Its volume ends 5% smaller than in the measured structure from which it began. The calculation leaves out thermal and zero-point expansion."]}, "run_times": {"this_property": ["Our DFT code, HSE06 single point (60 atoms, 4 k-points): 2.0 min on 16 vCPUs (Intel Xeon).", "Our DFT code, HSE06 DFPT permittivity and Born charges with their ground state (60 atoms, 4 k-points): 10 min on 16 vCPUs (Intel Xeon).", "Together these used 3.3 vCPU-hours."]}}